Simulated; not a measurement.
{"formula": "K8Sb2Po", "space_group": "Immm", "property": "refractive index and optical absorption", "method": {"name": "r²SCAN+rVV10 by independent particles, moved to HSE06's gap, without excitons, local fields, phonons or spin–orbit coupling", "program": "dft", "known_error": "In our tests on 54 crystals with direct gaps over 1.2 eV, it missed the refractive index measured below the gap by 3% on average, while Abbe numbers were about a quarter too high, and absorption near the edge was often only half the measured."}, "notes": ["If p, d or f levels of Sb and Po form a band edge, spin–orbit coupling mixes them, which can brighten a weak or forbidden transition, though not one that parity forbids, and can shrink the spread between polarisations.", "The onsets share the error of HSE06's gap. In our tests on 150 semiconductors to which it gave 1 to 4 eV, HSE06 missed the measured gap by 0.3 eV on average, and was up to about 1 eV too narrow in ionic ones.", "The remaining notes are on the crystal's structure and ground state.", "Rough estimates, from structures that learned potentials relaxed, put some other structures of this formula higher, and DFT didn't calculate them.", "Nearly all the compounds of Po from which the hull is built are copies of like elements' compounds, so a missing competing phase is likelier than usual.", "Without spin–orbit coupling, a narrow gap in r²SCAN+rVV10 of a compound of Sb, Te, Hg or Tl can be too wide as well as too narrow."], "caution": "Some of these results are doubtful; see the notes after them.", "structure": {"cell": {"a": 5.871, "b": 8.445, "c": 17.678}, "sites": [["K", "4g", 0, 0.286, 0], ["K", "4i", 0, 0, 0.1777], ["K", "8l", 0, 0.2317, 0.3437], ["Sb", "4j", 0.5, 0, 0.3196], ["Po", "2b", 0, 0.5, 0.5]], "relaxed_in": "r²SCAN+rVV10", "starting_structure": "a guess, made by putting other elements into another crystal's structure, with its cell estimated from like compounds, by learned potentials and a fit to DFT's volumes"}, "values": {"refractive_index_at_long_wavelengths": 2.41, "electronic_permittivity": 5.83, "refractive_index_at_589_nm": 2.88, "refractive_index_at_589_nm_by_polarisation": {"along a": 2.84, "along b": 2.76, "along c": 3.04}, "birefringence_at_long_wavelengths": 0.042, "birefringence_at_589_nm": 0.281, "abbe_number": null, "onset_of_direct_absorption_at_1_per_μm_eV": 1.22, "onset_above_band_gap_eV": 0.21, "onset_of_direct_absorption_at_10_per_μm_eV": 2.11, "direct_absorption_at_589_nm_per_μm": 10, "efficiency_of_an_ideal_solar_cell_0.5_μm_thick_by_direct_absorption_percent": 27.1}, "ground_state": {"method": "r²SCAN+rVV10", "program": "dft", "energy_above_hull_meV_per_atom": 0, "magnetic_order": "none"}, "notes_on_the_results": {"notes": ["Every transition is moved up by 0.16 eV, which makes the least direct gap 1.03 eV, as in HSE06. That is also its band gap, to within 0.02 eV.", "The transition across r²SCAN+rVV10's least direct gap, at Γ, is weak: its Kane energy 2|p|²/m is 0.96 eV, as a mean over polarisations (2.9 along a, 0.00 along b and 0.00 along c). The first transition at that point whose mean Kane energy is 1 eV or more lies 0.19 eV higher.", "Some polarisation reaches 1 per μm at 1.07 eV, and at 1.37 eV all of them do, a spread of 0.30 eV. By axis, it is first reached at 1.07 eV along a, 1.24 eV along b and 1.37 eV along c.", "Up to 8 eV, the mean ε₂, smoothed by 0.1 eV, has a peak of 8.0 at 3.7 eV.", "Light of 589 nm lies above the direct gap, so the index there is the real part of a complex one, which we haven't tested and which can change fast with the wavelength. The mean index rises by 0.0543 from 656 to 486 nm, for an Abbe number of 34.7, which doesn't count, since the crystal absorbs at or near those wavelengths.", "Sunlight (AM1.5G) offers 47.3 mA/cm² above the band gap of 1.02 eV, of which a film 500 nm thick on a mirror, with no reflection at its front, absorbs 40.7. With only the radiative loss of a perfect absorber with that gap, a film's efficiency would be 27.1%.", "Spin–orbit coupling, which is left out, narrows the least direct gap by 0.10 eV, and may move the onsets by as much."]}, "run_times": {"this_property": ["HSE06 single point with band energies (11 atoms, 48 k-points, bands at 3 k-points): 33 s on 32 vCPUs (Intel Xeon).", "r²SCAN+rVV10 single point with independent-particle optics, 2 runs (11 atoms, 72 k-points): 98 s (1 k-point for the optics, 20 empty bands) and 18 min (74 empty bands, k·p interpolation between the k-points) on 4 vCPUs (Intel Xeon).", "Together these used 95 vCPU-minutes."]}}